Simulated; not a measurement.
{"formula": "GdNpO4", "space_group": "P4/mmm", "property": "magnetic ordering temperature, exchange couplings and magnons", "method": {"name": "r²SCAN+U (U = 1 eV on Np) fit to collinear orders' energies, with a classical Monte Carlo", "program": "The DFT code and UppASD 6.0.2", "known_error": "Our tests had too few crystals with such spins to give its error."}, "notes": ["The couplings are from the energies of collinear orders, with the relaxed crystal held. 17 runs were made, in cells of up to 24 atoms. The k-meshes have 60 to 256 points.", "The Curie–Weiss temperature is much rougher than an ordering temperature, and can have the wrong sign where couplings compete.", "The model leaves out the spins' dipolar energy, which matters where they order at a few kelvin.", "With a U the couplings and magnons may still be too strong. Classical spins order too low, which can hide that in the temperature.", "The remaining notes are on the crystal's structure and ground state.", "The ground state's moments on neptunium are the spins alone, without the orbital moments that spin–orbit coupling brings. The real moments on neptunium, and their order, may be quite different, or they may vanish.", "With spin–orbit coupling a gap in r²SCAN+U is usually too narrow, so it needn't be nearer the real one than the gap without.", "r²SCAN+U can choose the wrong magnetic order, or give one to a crystal that really has none."], "caution": "Some of these results are doubtful; see the notes after them.", "structure": {"cell": {"a": 3.78, "c": 5.404}, "sites": [["Gd", "1a", 0, 0, 0], ["Np", "1d", 0.5, 0.5, 0.5], ["O", "4i", 0, 0.5, 0.2655]], "relaxed_in": "r²SCAN+U (U = 1 eV on Np)", "starting_structure": "a calculated one, made by putting other elements into a structure from the Materials Project or the Crystallography Open Database and relaxing it with the learned potential PET-OMat"}, "values": {"curie_temperature_K": null}, "ground_state": {"method": "r²SCAN+U", "program": "dft", "energy_above_hull_meV_per_atom": 7, "magnetic_order": "ferromagnetic"}, "notes_on_the_results": {"notes": ["Because of the f moments of Np, none of the figures below is given as a value.", "They are fitted to E = −Σ J e·e over pairs of unit vectors, so a positive J favours parallel spins. There are 7 couplings, out to 5.4 Å, which take in those of longer bonds. Of the couplings, 3 are too small to tell from none, and taken as none. The model lacks a coupling between spins two steps apart along a row of neighbours, at 7.6 Å, which no order in a merely doubled cell can show. The fit misses the energies by 0.04 meV per spin, where those energies span 24 meV per spin. The spins are Gd 7.0 and Np 2.0 μB, by the orders' net moments. Spin–orbit coupling is left out, and the functional describes the f moments of Np badly, so what follows may be far from the truth.", "The chief couplings in meV, each with the first atom's number of such neighbours: Gd–Gd −0.44 (4 at 3.78 Å); Np–Np +11.2 (4 at 3.78 Å), −0.16 (4 at 5.35 Å); Gd–Np +0.39 (8 at 3.80 Å).", "All of one atom's couplings add up to: Gd +1.38, Np +47.4 meV.", "This order isn't quite stable in the model, but cooling it in UppASD finds nothing that is lower by a thousandth of its energy.", "In a classical Monte Carlo (UppASD) it orders at 85 K, against 172 K in mean field. Near its ordering temperature its more weakly coupled spins have lost most of their order, which loosens the ties among the rest. So that temperature is from a second Monte Carlo, on a larger sample that is shaped for the stiffness left there. It is only an estimate, and may be the temperature at which the order spreads across one of that sample's layers. The Curie–Weiss temperature is +13 K for these classical spins.", "Since this order isn't stable in the model, it has no magnons.", "With the same couplings, quantum spins that all had one S would have mean-field and Curie–Weiss temperatures (S + 1)/S times as large as these classical ones. But the model's moments differ in size, and if the real spins do too, no such factor holds."]}, "run_times": {"this_property": ["r²SCAN+U single point, 14 runs (spin-polarised): from 32 s (6 atoms, 256 k-points) to 3.3 min (24 atoms, 64 k-points) on 4 vCPUs (Intel Xeon), summing to 23 min.", "r²SCAN+U single point, 3 runs (24 atoms, 60 k-points, spin-polarised): 43 to 61 s each on 16 vCPUs (Intel Xeon), summing to 2.7 min.", "UppASD, classical Heisenberg Monte Carlo temperature scan with the model's ground state (2 spins and 14 couplings per cell, supercells of some thousands of spins): 13 s on 16 vCPUs (Intel Xeon).", "UppASD, classical Heisenberg Monte Carlo temperature scan on a larger sample (a supercell of some tens of thousands of spins): 1.7 min on 16 vCPUs (Intel Xeon).", "Together these used 2.8 vCPU-hours."]}}